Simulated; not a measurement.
{"formula": "TiFeIrGa", "space_group": "F-43m", "property": "effective masses", "method": {"name": "r²SCAN without spin–orbit coupling or phonons, as the bare bands' conductivity masses, averaged over each edge's carriers at 300 K", "program": "The DFT code and BoltzTraP2 26.3.1", "known_error": "We have no test on magnets, whose masses depend strongly on the functional."}, "notes": ["The distance to the next band is the least at one k-point, among the states within 0.1 eV of the edge.", "The masses are averaged over magnetic domains.", "Spin–orbit coupling on its heavy atoms can change the masses markedly.", "The moments are held in their order, which a real crystal may have lost at 300 K. Another order, even of nearly the same energy, can halve or double a heavy mass.", "The remaining notes are on the crystal's structure and ground state.", "r²SCAN puts the magnetic metals Cr, Fe and Co too low in energy beside many of their compounds, so one that has been made can seem unstable, most of all where that element is among its competing phases.", "The ground state's two gaps alone don't show whether spin–orbit coupling has inverted the bands.", "r²SCAN can choose the wrong magnetic order, or give one to a crystal that really has none."], "caution": "Some of these results are doubtful; see the notes after them.", "structure": {"cell": {"a": 5.968}, "sites": [["Ti", "4a", 0, 0, 0], ["Fe", "4c", 0.25, 0.25, 0.25], ["Ir", "4d", 0.75, 0.75, 0.75], ["Ga", "4b", 0.5, 0.5, 0.5]], "relaxed_in": "r²SCAN", "starting_structure": "a calculated one from the Alexandria database"}, "values": {"electron_mass_mₑ": 1.8, "electron_density_of_states_mass_mₑ": 7.6, "effective_density_of_conduction_states_at_300_K_per_cm3": 5.3e+20, "distance_to_the_next_conduction_band_of_its_spin_eV": 0.0, "hole_mass_mₑ": 0.29, "hole_density_of_states_mass_mₑ": 0.56, "effective_density_of_valence_states_at_300_K_per_cm3": 1e+19, "distance_to_the_next_valence_band_of_its_spin_eV": 0.0}, "ground_state": {"method": "r²SCAN", "program": "dft", "energy_above_hull_meV_per_atom": 46, "magnetic_order": "antiferromagnetic"}, "notes_on_the_results": {"notes": ["The gap of these bands, 0.15 eV, is well under HSE06's, 0.88, but HSE06 can overstate the gaps of such compounds, so either may be the nearer.", "The real crystal may be a metal, without these band edges.", "The magnetic cell is twice as large as the crystal's primitive cell. That folds the bands, so the next band can be the same one, brought from another wavevector.", "The remaining notes are on the crystal's structure and ground state.", "Calculated moments can open a gap as narrow as this crystal's in one that is really a metal, as r²SCAN's do in TaSe₂, though a real gap may also be wider."]}, "run_times": {"this_property": ["r²SCAN single point with band energies (8 atoms, 392 k-points, bands at 58 k-points, spin-polarised): 35 s on 4 vCPUs (AMD EPYC).", "r²SCAN single point with band energies, 5 runs (8 atoms, 392 k-points, spin-polarised): from 20 s to 26 s (both of those: bands at 320 k-points) on 16 vCPUs (AMD EPYC), summing to 1.9 min.", "BoltzTraP2, band interpolation and Boltzmann transport (8 atoms, 10 bands, 824 irreducible k-points): 40 s on 4 vCPUs (Intel Xeon).", "Together these used 35 vCPU-minutes."]}}